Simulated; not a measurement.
{"film": "amorphous In–Ga–Zn oxide (In:Ga:Zn = 4:1:1)", "defect": "one added O", "series": "Added O atoms in amorphous In–Ga–Zn oxide (In:Ga:Zn = 4:1:1), from site to site", "method": "Plane-wave PAW DFT in our DFT code, at the one k-point (¼, ¼, ¼) and at the film's own fixed lattice. r²SCAN found the structures, with the middle of a smooth cutoff at 330 eV in the searches and then at 540 eV. HSE06, DD-PBE0 and HISS are single points at those structures, at 510 eV. DD-PBE0 has 1/ε∞ = 0.257 of exact exchange, by the film's calculated ε∞, and HISS is a double range-separated hybrid. An even number of electrons was relaxed without spin, and then tested for a lower magnetic state in r²SCAN, but in the hybrids only at a peroxide's saddles with a narrow gap. \"HSE06, relaxed\" is no single point, but has each structure converged again in HSE06. At each charge DFT relaxed starting structures about the site. Where a first round of those gave a form of the wanted sort, with an even number of electrons, a learned potential proposed more. The lowest form of that sort was taken, which needn't be the lowest in the cell. Where hops were searched, it then settled, step by step, into any lower minimum that it reaches with its charge kept, either over less than 0.2 eV or, if that minimum is no hop away, by a way no higher than its lowest hop. The film wasn't annealed about it. At −2 the added O is an oxide ion like the rest, and is taken to be the one that is left over when all O are matched to the perfect film's sites by the least movement. At 0 two O are bonded, as a peroxide. The first starts lay within about 3.5 Å of the chosen O, and were followed wherever they relaxed to. The charge −1, which has one hole within 4.2 Å of the added O, was searched from their forms. A single hole counts as trapped if two atoms have at least 0.45 of its spin in r²SCAN, by Hirshfeld's moments. r²SCAN tends to spread a hole, and to distort the film too little about it. It may find none where a hybrid would, and the hybrids' single points may bind one too weakly. That, or a missed form, would make the correlation energy U too low. So a hole was also relaxed in HSE06 directly, with the metals pushed back from one O near the defect, and the spin set there. It began from r²SCAN's lowest minimum, or from the form with no hole, and r²SCAN's starts may include its result. In \"HSE06, relaxed\", levels and comparisons between sites take the lower of the two forms, unless that hole went over 4.2 Å away. Where it's over 0.1 eV the lower, those comparisons leave out the other methods' values that involve this charge, as a film's means always do. They leave out those values in every method where HSE06's hole didn't stay at the defect, and r²SCAN's lies over 0.2 eV above one that spread or went elsewhere. A formation energy has the Fermi level at the same method's conduction edge, counts O from ½O₂ at rest, and has Kumagai and Oba's correction for a charge's images. A level (q/q′) is the Fermi level at which those charges' lowest forms tie. Unless they say otherwise, levels are counted from the same method's conduction edge in the perfect cell, with its atoms at rest, so a positive one is in the band. The valence edge is that cell's highest filled level, and a level under it means that the holes would rather be in the band. Two charges' forms may lie at different places, and what is calculated from both then includes the energy of that move. The edges are from a 2×2×2 mesh through Γ. Electrons that spread over more than a quarter of the atoms are the band's, and give no value. Atoms' charges and spins, lengths and harmonic wavenumbers are r²SCAN's, the last with all but the defect's own atoms held. A free energy adds the ideal gases, those atoms' modes and an O₂'s spin states, less the chosen O's three modes for each O of the film that those atoms include or replace, and no other change in the film's vibrations or edges. To see whether the glass itself had relaxed, each of r²SCAN's forms was undone and relaxed, which can miss a gain. A form one hop away wasn't, and may include one. It's the end of a hop that was recorded, and others may end lower. In, Ga and Zn count as bonded to O, F or N within 2.65, 2.35 and 2.5 Å, and to Cl within 0.35 more. Two anions are bonded within 2.1 Å, or 2.3 with Cl. A metal's count of O leaves out an added O₂. Its bond to O is broken or made if it passes that length by 0.15 Å on both sides. Coordinates are in Å from the middle of the defect's anions, or from the O that has most of a lone hole, as are a form's distances to the chosen site and to other forms. The film's change leaves out any atom that is added or taken out, with its bonds.", "film's_making": "The film is modelled by 7 cubic, periodic and stoichiometric cells of 174 atoms, with no surface and no hydrogen of their own. A learned potential cooled each from a melt, at 10 K/ps from 1,900 to 700 K, at no pressure. 1 more of this film's cells was dropped for beginning to crystallise. r²SCAN relaxed the cells to zero pressure, though a cube keeps a shear stress of about 1 GPa, and aged them: it put a vacancy (neutral, and +2) or a proton at each O, or a hydride beside each metal atom, relaxed, undid that and relaxed again, and kept any form that was over 0.04 eV lower with no O–O or metal–metal bond. A wider search can still find lower ones. A sputtered or ALD film isn't made so, and its structure may differ.", "known_errors": "At 30 sites of ten such defects in three compositions, r²SCAN's search was repeated with up to twice the starts and other random shakes. Of their 55 forms, 51 kept their energy within 0.05 eV. The other four differed by 0.3 to 0.5 eV (20 to 35% of r²SCAN's mean gap), two each way, so a search can miss a lower form. In cells four times as large, relaxed again in r²SCAN at the lower cutoff and with no new search, 55 formation energies moved by 0.13 eV, and 39 levels by 0.12 (root mean squares; both about 9% of that gap). Those of charged added O, of two holes and of two trapped electrons moved by up to 0.5. At the same structures, 16 r²SCAN levels differed in VASP by 0.04 eV, and 47 formation energies by 0.08 (root mean squares; 3 and 6% of that gap). From each method's conduction edge, 27 two-electron levels of added O, and of N, F or Cl in an O's place, lay on average 0.60 eV higher in r²SCAN than in the RPA with G₀W₀'s edge, and 0.42 higher in HSE06 (20 and 14% of G₀W₀'s gap). DD-PBE0's and HISS's differed from the RPA's by 2 and 4% of it (root mean squares).", "lab_check": "No energy or level of this defect in an amorphous film was compared with a measurement, so those and their trends with composition are unchecked. We found no sound measured energy of a peroxide of In, Ga or Zn. In crystals, the enthalpies of making Li₂O₂, SrO₂ and BaO₂ from their metals' oxides and O₂ were compared with measured ones, at 298 K and with r²SCAN's harmonic modes. HSE06's were too high by 0.29 eV for each added O (a root mean square; 49% of their size), which misses our bar of 0.2 eV, DD-PBE0's by 49%, HISS's by 41% and r²SCAN's by 27%. HSE06's changes between metals were off by 17% of the measured changes, within our bar of 50%. HSE06's gap of amorphous InGaZnO₄ is 21% under measured ones, and DD-PBE0's and HISS's are 8 to 9% over.", "cell": {"atoms": "In48 Ga12 Zn12 O102", "side_Å": 13.17, "film's_density_g/cm³": 6.37}, "site": "cell 5, site 103, an O that was chosen at random, apart from its cell's others", "cell's_gap_eV": {"r²SCAN": 1.22, "HSE06": 2.22, "DD-PBE0": 2.98, "HISS": 3.11, "HSE06, relaxed": 2.3}, "calculated_static_permittivity_in_the_correction": 14.0, "charges": [{"charge": "0", "starting_structures": "51", "it_is": "a peroxide ion", "bonds": ["O–O at 1.499 Å"], "its_anions": [{"atom": "O", "its_metals_(and_how_many_O_each_has)": "In at 2.12 Å (6 O), In at 2.29 Å (6 O)", "Bader_charge_e": -0.68}, {"atom": "O", "its_metals_(and_how_many_O_each_has)": "Ga at 2.07 Å (6 O), In at 2.17 Å (5 O), In at 2.49 Å (6 O)", "Bader_charge_e": -0.72}], "from_the_chosen_site_Å": 3.41, "film's_change": {"furthest_move": "In by 0.34 Å"}, "atoms_within_3.5_Å_xyz": "O -0.03 -0.58 -0.47; O 0.03 0.58 0.47; In -1.83 -1.07 0.54; Ga 1.31 0.65 2.09; In 0.69 2.43 -0.48; O 0.16 1.50 -2.29; In 0.67 -0.59 -2.65; O 2.27 -1.24 1.33; O 2.48 1.61 0.68; O -2.54 0.54 1.80; O -0.82 -2.72 1.38; O -3.12 -0.20 -0.97; O 2.56 -0.96 -1.80; O 0.22 -0.52 3.23; In -2.04 1.02 -2.42; O -2.23 2.49 -0.95; O 0.28 2.16 2.71", "its_own_atoms'_wavenumbers_cm⁻¹": [841, 497, 424, 327, 225, 198], "formation_energy_eV": {"r²SCAN": 0.57, "HSE06": 0.73, "DD-PBE0": 0.72, "HISS": 0.64, "HSE06, relaxed": 0.73}, "to_add_for_a_free_energy_eV": {"against": "0.2 bar of O₂"}}, {"charge": "−1", "starting_structures": "9, of which 3 spread the hole over many atoms and 5 trapped their charge on other atoms", "its_anions": [{"atom": "O", "its_metals_(and_how_many_O_each_has)": "In at 2.10 Å (6 O), In at 2.13 Å (6 O)", "Bader_charge_e": -0.78, "spin": 0.81}], "atoms_with_at_least_0.1_of_the_hole's_spin": [{"atom": "O", "its_metals_(and_how_many_O_each_has)": "In at 2.10 Å (6 O), In at 2.13 Å (6 O)", "Bader_charge_e": -0.78, "spin": 0.81, "is_the_defect's_own_atom": true}, {"atom": "O", "its_metals_(and_how_many_O_each_has)": "Ga at 1.91 Å (5 O), In at 2.09 Å (5 O), In at 2.21 Å (6 O)", "Bader_charge_e": -1.23, "spin": 0.11, "from_the_first_Å": 2.6, "is_the_defect's_own_atom": false}], "from_the_chosen_site_Å": 4.3, "film's_change": {"furthest_move": "O by 0.21 Å"}, "atoms_within_3.5_Å_xyz": "O 0.00 0.00 0.00; In 0.88 0.72 -1.77; In -1.37 0.49 1.56; O 0.27 1.97 1.67; O -0.54 -1.30 2.41; O -0.20 -2.87 -0.35; O 2.83 0.51 -0.86; O 0.36 2.77 -1.28; O -2.84 1.21 0.02; O 0.30 -1.26 -2.81; O -1.08 0.93 -2.77; Zn 0.35 -2.93 1.47; In -1.81 2.35 -1.50; O -2.60 -1.37 -1.64; O 2.56 0.04 2.26", "formation_energy_eV": {"r²SCAN": 0.06, "HSE06": 0.2, "DD-PBE0": -0.15, "HISS": -0.43, "HSE06, relaxed": 0.17}, "of_which_the_images'_correction_in_r²SCAN_eV": 0.1, "the_hole_as_it_relaxed_in_HSE06_directly,_with_that_method's_lengths_and_spins": {"its_anions": [{"atom": "O", "its_metals_(and_how_many_O_each_has)": "In at 2.11 Å (6 O), In at 2.14 Å (6 O)", "spin": 0.87}], "atoms_with_at_least_0.1_of_the_hole's_spin": [{"atom": "O", "its_metals_(and_how_many_O_each_has)": "In at 2.11 Å (6 O), In at 2.14 Å (6 O)", "spin": 0.87, "is_the_defect's_own_atom": true}], "from_the_chosen_site_Å": 4.26, "from_the_other_charges'_forms_Å": {"0": 1.7, "−2": 0.9}, "film's_change": {"furthest_move": "O by 0.20 Å"}, "formation_energy_eV": {"HSE06, relaxed": 0.17}}}, {"charge": "−2", "starting_structures": "39", "it_is": "an oxide ion", "its_anions": [{"atom": "O", "its_metals_(and_how_many_O_each_has)": "In at 2.01 Å (5 O), In at 2.03 Å (6 O), In at 2.22 Å (6 O)", "Bader_charge_e": -1.28}], "from_the_chosen_site_Å": 3.46, "film's_change": {"furthest_move": "O by 1.62 Å", "move_over_0.5_Å": "6 O and 1 In", "bonds_broken": "7 In–O and 2 Ga–O", "bonds_made": "3 In–O and 1 Ga–O"}, "atoms_within_3.5_Å_xyz": "O 0.00 0.00 0.00; In -1.06 -0.38 1.66; In 1.43 -0.03 -1.44; In -1.26 1.42 -1.15; O 0.93 2.10 -1.22; O -2.63 0.55 0.27; O -0.66 0.22 -2.82; O -2.09 -2.09 -1.33; O 0.81 -1.93 -2.48; O -0.03 -1.97 2.60; O 2.01 1.85 1.91; In 1.04 3.13 0.61; O -1.26 1.42 2.76; O 3.31 -0.27 -0.48; O -1.21 3.12 0.27; Ga -1.09 -1.67 -2.86", "its_own_atoms'_wavenumbers_cm⁻¹": [727, 363, 192], "formation_energy_eV": {"r²SCAN": -0.66, "HSE06": -0.9, "DD-PBE0": -1.6, "HISS": -2.14, "HSE06, relaxed": -0.97}, "of_which_the_images'_correction_in_r²SCAN_eV": 0.33, "to_add_for_a_free_energy_eV": {"against": "0.2 bar of O₂"}}], "between_the_charges'_forms_in_r²SCAN_Å": {"0 and −1": 1.7, "0 and −2": 1.6, "−1 and −2": 0.9}, "levels_from_the_conduction_edge_eV": {"(0/−2)": {"r²SCAN": -0.62, "HSE06": -0.82, "DD-PBE0": -1.16, "HISS": -1.39, "HSE06, relaxed": -0.85}, "(0/−1)": {"r²SCAN": -0.51, "HSE06": -0.53, "DD-PBE0": -0.88, "HISS": -1.07, "HSE06, relaxed": -0.56}, "(−1/−2)": {"r²SCAN": -0.72, "HSE06": -1.11, "DD-PBE0": -1.45, "HISS": -1.71, "HSE06, relaxed": -1.14}}, "those_levels_over_the_valence_edge_eV": {"(0/−2)": {"r²SCAN": 0.6, "HSE06": 1.41, "DD-PBE0": 1.82, "HISS": 1.71, "HSE06, relaxed": 1.45}, "(0/−1)": {"r²SCAN": 0.71, "HSE06": 1.7, "DD-PBE0": 2.1, "HISS": 2.03, "HSE06, relaxed": 1.74}, "(−1/−2)": {"r²SCAN": 0.5, "HSE06": 1.12, "DD-PBE0": 1.53, "HISS": 1.39, "HSE06, relaxed": 1.16}}, "correlation_energy_U,_the_second_electron's_level_less_the_first's_eV": {"r²SCAN": -0.2, "HSE06": -0.58, "DD-PBE0": -0.57, "HISS": -0.64, "HSE06, relaxed": -0.58}, "stablest_of_these_charges_at_the_conduction_edge,_before_any_hop": {"r²SCAN": "−2", "HSE06": "−2", "DD-PBE0": "−2", "HISS": "−2", "HSE06, relaxed": "−2"}, "those_methods_agree_on_it": true, "notes": ["At charge −2, the film doesn't go back once the defect is undone, but in r²SCAN stays 0.35 eV over where it began."], "note_on_the_runs": "A run of rough relaxations has up to four, with the time of all and the steps of the longest.", "run_times": ["rough r²SCAN relaxations of a search, in our DFT code, 37 runs (174 to 175 atoms): 124 to 2,338 s each on 4 vCPUs (AMD EPYC, Intel Xeon).", "relaxations with a learned potential, and not DFT, 2 runs (175 atoms): 6 to 7 s each on one shared H100.", "r²SCAN relaxation and single point, in our DFT code, 4 runs (174 to 175 atoms): 313 to 1,045 s each on 8 vCPUs (AMD EPYC, Intel Xeon).", "single points in HSE06, DD-PBE0, HISS, with the search for lower states, in our DFT code, 3 runs (175 atoms): 45 to 153 s each on one H100.", "HSE06 relaxation and single point, in our DFT code, 4 runs (175 atoms): 25 to 64 s each on one H100.", "r²SCAN force constants by finite differences, in our DFT code, 3 runs (174 to 175 atoms): 267 to 1,001 s each on 8 vCPUs (AMD EPYC, Intel Xeon).", "the molecule O₂ in each method, in our DFT code (2 atoms): 58 s on one H200.", "rough r²SCAN relaxations of a search, in our DFT code (174 atoms): 53 s on 8 vCPUs (AMD EPYC).", "r²SCAN relaxation and single point, in our DFT code (174 atoms): 18 s on one H200.", "single points in HSE06, DD-PBE0, HISS, with the search for lower states, in our DFT code (174 atoms): 40 s on one H200.", "HSE06 relaxation and single point, in our DFT code (174 atoms): 23 s on one H200.", "single points in r²SCAN, HSE06, DD-PBE0, HISS, with the search for lower states, in our DFT code (174 atoms): 136 s on one H200.", "single points in HSE06, with the search for lower states, in our DFT code (174 atoms): 39 s on one H200."]}